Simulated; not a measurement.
{"formula": "FeCo2Pd6", "space_group": "C2/m", "property": "Bader charges", "method": {"name": "r²SCAN, with Bader's analysis of the density", "program": "our DFT code", "known_error": "In our tests on over 100 crystals, our DFT code's and VASP's mean charges of an element differed by 0.01 e in the median, and by about 0.3 e at most, in perchlorates, where our DFT code's match a calculation with all the electrons."}, "notes": ["Sites are numbered by element in the order of the structure's list, and are given only where an element's atoms differ by 0.05 e or more.", "A Bader charge is not an oxidation state: in a salt it's usually smaller, and in an alloy it also counts how the atoms share the space.", "Our own script averages the atoms' charges, and gives any maximum of the density on a bond between two like atoms of a non-metal or metalloid to those atoms.", "Electrons between the atoms, as in an electride, count as an atom's unless the density has a maximum there.", "The remaining notes are on the crystal's structure and ground state.", "r²SCAN puts the magnetic metals Cr, Fe and Co too low in energy beside many of their compounds, so one that has been made can seem unstable, most of all where that element is among its competing phases.", "r²SCAN can give a metal moments that are too large, or that the real one lacks, and can choose the wrong order."], "structure": {"cell": {"a": 8.718, "b": 3.936, "c": 7.961, "beta": 113.2}, "sites": [["Fe", "2a", 0, 0, 0], ["Co", "4i", 0.3073, 0, 0.1047], ["Pd", "4i", 0.018, 0, 0.6866], ["Pd", "4i", 0.3285, 0, 0.4398], ["Pd", "4i", 0.3557, 0, 0.803]], "relaxed_in": "r²SCAN", "starting_structure": "a calculated one from the Alexandria database"}, "values": {"mean_charges_e": {"Fe": 0.69, "Co": 0.34, "Pd": -0.23}, "charges_of_unlike_sites_e": {"Pd1": -0.22, "Pd2": -0.11, "Pd3": -0.36}, "mean_basin_volumes_Å3": {"Fe": 10.2, "Co": 11.1, "Pd": 15.5}}, "ground_state": {"method": "r²SCAN", "program": "our DFT code", "energy_above_hull_meV_per_atom": 40, "magnetic_order": "ferromagnetic"}, "run_times": {"this_property": ["Our DFT code, r²SCAN single point with Bader charges (9 atoms, 960 k-points, spin-polarised): 1.8 min on 16 vCPUs (AMD EPYC)."]}}